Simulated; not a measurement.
{"formula": "La2AgCuO2Te2", "space_group": "P-4m2", "property": "band gap", "method": {"name": "HSE06, without phonons or spin–orbit coupling, but for the values that name the coupling", "program": "dft", "known_error": "In our tests on 80 compounds of Cu or Ag, HSE06 missed the measured gap by 0.35 eV on average, and was usually too narrow."}, "notes": ["HSE06's band edges were sought on its k-mesh, at points where the ground state's bands lie at or near their edges, and where its own levels pointed to a narrower gap. So a place that symmetry doesn't fix is usually taken from those bands, and is only rough.", "The change that spin–orbit coupling makes to the gap is from HSE06 made self-consistent with it.", "Coordinates of k are in the reciprocal axes of the conventional cell."], "structure": {"cell": {"a": 4.21, "c": 9.703}, "sites": [["Ag", "1a", 0, 0, 0], ["La", "2g", 0, 0.5, 0.3793], ["Cu", "1b", 0.5, 0.5, 0], ["O", "1c", 0.5, 0.5, 0.5], ["O", "1d", 0, 0, 0.5], ["Te", "2g", 0, 0.5, 0.8127]], "relaxed_in": "r²SCAN", "starting_structure": "a calculated one from the Open Quantum Materials Database"}, "values": {"band_gap_eV": 2.44, "gap_type": "indirect", "valence_top_at": "Γ", "conduction_bottom_at": "near k = (0.49, 0.33, 0)", "least_direct_gap_eV": 2.6, "least_direct_gap_at": "Γ", "band_gap_with_spin_orbit_eV": 2.15, "least_direct_gap_with_spin_orbit_eV": 2.36}, "ground_state": {"method": "r²SCAN", "program": "dft", "energy_above_hull_meV_per_atom": 29, "band_gap_eV": 1.91, "band_gap_with_spin_orbit_eV": 1.68, "magnetic_order": "none"}, "run_times": {"this_property": ["HSE06 single point with band energies, 2 runs (8 atoms): 14 s (32 k-points, bands at 1 k-point) and 33 s (64 k-points, bands at 2 k-points) on 16 vCPUs (AMD EPYC).", "HSE06+SOC single point with band energies (8 atoms, 32 k-points, bands at 1 k-point): 1.8 min on 16 vCPUs (AMD EPYC).", "Together these used 42 vCPU-minutes."]}}